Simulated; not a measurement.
{"formula": "Cd2Os(CN)6", "space_group": "P-31m", "property": "effective masses", "method": {"name": "r²SCAN without spin–orbit coupling or phonons, as the bare bands' conductivity masses, averaged over each edge's carriers at 300 K", "program": "The DFT code and BoltzTraP2 26.3.1", "known_error": "We have no test on the edges of a gap that may lie between d levels, whose masses depend strongly on the functional."}, "notes": ["A carrier's mass is the harmonic mean over directions.", "The distance to the next band is the least at one k-point, among the states within 0.1 eV of the edge.", "Spin–orbit coupling on its heavy atoms can change the masses markedly.", "Spin–orbit coupling splits a degenerate valence top, and can make the holes' density-of-states mass lighter.", "The remaining notes are on the crystal's structure and ground state.", "The gap in r²SCAN is typically 20 to 30% too narrow, by our tests.", "With spin–orbit coupling a gap in r²SCAN is usually too narrow, so it needn't be nearer the real one than the gap without."], "structure": {"cell": {"a": 6.363, "c": 6.616}, "sites": [["Cd", "2c", "1/3", "2/3", 0], ["Os", "1b", 0, 0, 0.5], ["C", "6k", 0.2501, 0, 0.3153], ["N", "6k", 0.3864, 0, 0.1956]], "relaxed_in": "r²SCAN", "starting_structure": "a calculated one from the Open Quantum Materials Database"}, "values": {"electron_mass_mₑ": 0.72, "electron_masses_by_direction_mₑ": {"in the ab plane": 0.69, "along c": 0.82}, "electron_density_of_states_mass_mₑ": 0.7, "effective_density_of_conduction_states_at_300_K_per_cm3": 1.5e+19, "conduction_bottom_at": "Γ", "distance_to_the_next_conduction_band_eV": 1.65, "hole_mass_mₑ": 1.4, "hole_masses_by_direction_mₑ": {"in the ab plane": 1.6, "along c": 1.1}, "hole_density_of_states_mass_mₑ": 2.9, "effective_density_of_valence_states_at_300_K_per_cm3": 1.3e+20, "valence_top_at": "Γ", "distance_to_the_next_valence_band_eV": 0.0}, "ground_state": {"method": "r²SCAN", "program": "dft", "energy_above_hull_meV_per_atom": 114, "magnetic_order": "none"}, "notes_on_the_results": {"notes": ["Two bands meet at the valence top."]}, "run_times": {"this_property": ["r²SCAN single point with band energies, 2 runs (15 atoms, 4×4×4 k-mesh): 9 s (bands at 11 k-points) and 14 s (bands at 44 k-points) on 4 vCPUs (AMD EPYC).", "r²SCAN single point with band energies, 4 runs (15 atoms, 4×4×4 k-mesh): from 9 s (bands at 197 k-points) to 12 s (bands at 320 k-points) on 16 vCPUs (AMD EPYC), summing to 45 s.", "BoltzTraP2, band interpolation and Boltzmann transport (15 atoms, 4 bands, 423 irreducible k-points): 42 s on 4 vCPUs (Intel Xeon).", "Together these used 16 vCPU-minutes."]}}